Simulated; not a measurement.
{"film": "amorphous TiSi₂O₆", "guest": "Li", "method": "Plane-wave PAW DFT in our DFT code, at Γ, in fixed periodic cells with one added atom of the guest. Many starts were proposed by a learned potential, and r²SCAN found every structure here, with a cutoff of 330 eV, coarse grids and a held total spin. Energies are single points at those structures, with a free spin and the program's search for lower electronic states, in r²SCAN, r²SCAN+rVV10 and PBEsol at 570 eV, and in HSE06 and DD-PBE0 at 510 eV. (The cutoffs are smooth, and the program's warnings quote their upper ends, 10% higher.) Another method may prefer another site, spin or path than r²SCAN's. DD-PBE0 is PBE0 with 1/ε∞ of exact exchange, here 0.37. A full shell with a wide gap was tested for a magnetic state only in r²SCAN. There is no spin–orbit coupling, and no thermal or zero-point term. A cell's highest filled and lowest empty Kohn–Sham levels are given where they lie at the guest, shifted for its images, which can put them outside the gap.", "cells": "The film is modelled by 5 periodic cells, with no surface, which were chosen from 8 for a low energy and a wide gap. They were quenched from the melt, with springs to keep hot anions from pairing: 3 by the learned potential NEP89, under 1 GPa, at a median of about 10 K/ps and 2 by the learned potential PET-MAD-S 1.6 at a median of about 300 K/ps. The learned potential PET-MAD-S 1.6 then annealed each briefly and kept whichever of 210 or more local disturbances lowered it, and r²SCAN+rVV10 relaxed it to zero stress. This record uses 2 of them.", "check_against_measurements": "We found no measured energy of solution or charge level to check these against. Ten ions' bonds in silica, two silicate glasses and As₂Se₃ were a mean of 3.7% from those in X-ray absorption, and mostly too long, which missed our mark of 3%. The measured ions have compensating charges nearby, which these lack, and six are in a glass of another composition.", "known_errors": "Cells scatter by a median 0.14 eV, and in 10 trials another seed's first search moved the stablest energy by a mean of 0.15 eV (each about 6% of a typical one), and at worst by 0.65 eV. In cells four times as large, 9 energies at charge +1 moved by a mean of 0.02 eV (about 1%), 16 at +2 by 0.10 eV (2%), and 10 at higher charges by 0.25 eV (5%), and at worst by 0.53 eV. About a tenth of charged sites have a potential that is centred away from the guest, and can be further off. VASP's r²SCAN, at the same structures, differed from 21 energies of solution by a mean of 0.04 eV (1.5%). A search twice as hard found a site over 0.1 eV lower for 16 of 81 charges, and ended that much higher for 3. Real films have rarer and deeper sites, and other defects, than a few small cells do, and their density may differ.", "film_alone": {"atoms_in_a_cell": {"O": 72, "Si": 24, "Ti": 12}, "density_g_per_cm3": 2.47, "r²SCAN_permittivity_at_Γ_as_a_median_of_three_cells": {"static": 5.7, "optical": 2.7}, "gap_at_Γ_eV": {"r²SCAN": 3.78, "r²SCAN+rVV10": 3.78, "PBEsol": 3.38, "HSE06": 5.08, "DD-PBE0": 7.1}}, "definitions": "An energy of solution is that of moving one atom from its own crystal (bcc Li, relaxed in each semilocal method on a dense mesh), or from the vacuum, to the lowest site found in a cell. Any electrons go to or from the middle of that method's gap. A real contact sets another Fermi level, and each eV higher adds the charge × 1 eV, so a negative energy needn't mean that the metal dissolves. A charge is the whole cell's, and needn't be the guest's oxidation state. Its images are corrected by Kumagai and Oba's scheme. Charges from 0 to +1 were tried. A learned potential relaxed over 100 starts in a cell, in its voids and its bonds, and at each charge r²SCAN relaxed the lowest few and some others. The guest replaces no atom, so a slow reaction with the film could end lower. A charge has values only if r²SCAN leaves no loose electron, hole or spin in the film in at least half of the cells, though the film's own bonds may take up or give a pair of electrons. A level under 0 or over the gap lies in a band. Two of the film's atoms count as bonded up to 0.33 Å over their covalent radii's sum, unless both are Si, Ge, B or P and they share two or more N, O or C neighbours. A bond is listed as broken or made only if their distance also changes by over 0.5 Å, and a metal's contacts with metals, Si or Ge aren't listed.", "stablest_charge_at_mid-gap": {"r²SCAN": "+1", "r²SCAN+rVV10": "+1", "PBEsol": "+1", "HSE06": "+1", "DD-PBE0": "+1"}, "its_mean_energy_of_solution_eV": {"from_its_crystal": {"r²SCAN": -3.23, "r²SCAN+rVV10": -3.26, "PBEsol": -3.01}, "from_the_free_atom": {"r²SCAN": -4.81, "r²SCAN+rVV10": -4.89, "PBEsol": -4.69, "HSE06": -4.86, "DD-PBE0": -5.04}}, "references'_moments_μB": {"the_free_atom": 1.0}, "methods_agree_on": {"the_sign_from_its_crystal": true, "the_sign_from_the_free_atom": true}, "by_charge": {"+1": {"mean_from_its_crystal_eV": {"r²SCAN": -3.23, "r²SCAN+rVV10": -3.26, "PBEsol": -3.01}, "mean_from_the_free_atom_eV": {"r²SCAN": -4.81, "r²SCAN+rVV10": -4.89, "PBEsol": -4.69, "HSE06": -4.86, "DD-PBE0": -5.04}, "r²SCAN_lowest_sites": {"cell 1": {"from_its_crystal_eV": -3.14, "charge_correction_in_that_eV": 0.27, "film's_bonds_changed": "none", "neighbours_Å": "O 1.87, O 1.89, O 2.04", "guest's_Bader_charge_e": 0.91, "cell's_moment_μB": 0, "atoms_within_3.6_Å_of_the_guest_xyz": "O -0.54 1.35 -1.18; O -1.32 -1.33 0.24; O -0.60 1.30 1.44; O 1.85 0.67 -1.83; O 1.97 0.88 1.61; Si 0.59 1.00 2.48; Ti -1.67 2.24 0.19; Si 0.76 1.85 -1.97; Si -1.14 -2.71 -0.61; O 0.35 -0.44 3.18; O -1.14 -2.38 -2.19; O -3.10 1.52 -0.69; O 0.19 -3.52 -0.15"}, "cell 2": {"from_its_crystal_eV": -3.32, "charge_correction_in_that_eV": 0.29, "film's_bonds_changed": "none", "neighbours_Å": "O 1.87, O 2.11, O 2.12, O 2.19", "guest's_Bader_charge_e": 0.92, "cell's_moment_μB": 0, "atoms_within_3.6_Å_of_the_guest_xyz": "O -0.92 0.21 1.61; O -0.71 1.64 -1.12; O 1.29 -0.95 -1.38; O 1.66 1.43 -0.11; Si 0.85 2.06 -1.38; O 2.38 -0.10 1.87; Si 2.59 1.37 1.24; Si -1.81 -0.81 2.53; Si 2.47 -1.93 -0.73; O 2.01 -2.42 0.74; O 1.33 1.30 -2.72; Si 1.58 -0.28 -2.90; O -0.47 2.90 1.52; Ti -1.83 1.85 2.09; O -2.39 -2.07 1.71"}}}}, "charges_with_no_value": {"0": "In r²SCAN an electron lies in the film, away from the guest, in most or all of the cells."}, "run_times": ["the guest's starting places, by geometry alone, 2 runs: 30 to 31 s each on 4 vCPUs (Intel Xeon).", "relaxations with a learned potential, and not DFT, 8 runs (109 atoms): 6 to 32 s each on one shared H100.", "relaxations at each charge, in r²SCAN at the searches' cutoff, in our DFT code, 2 runs (109 atoms): 420 to 624 s each on 8 vCPUs (AMD EPYC).", "single points in r²SCAN, then r²SCAN+rVV10, then PBEsol, with the search for lower states, in our DFT code, 4 runs (108 to 109 atoms): 96 to 128 s each on 8 vCPUs (AMD EPYC, AMD EPYC 9755).", "single points in HSE06, then DD-PBE0, with the search for lower states, in our DFT code, 2 runs (108 atoms): 19 to 23 s each on one H200.", "single points in HSE06, then DD-PBE0, with the search for lower states, in our DFT code, 2 runs (109 atoms): 17 s each on one H100.", "relaxations of the film with the guest taken out, in r²SCAN at the searches' cutoff, in our DFT code, 2 runs (108 atoms): 64 to 65 s each on 4 vCPUs (AMD EPYC, Intel Xeon).", "the free atom in r²SCAN, in our DFT code (1 atoms): 29 s on 8 vCPUs (AMD EPYC).", "the free atom in r²SCAN+rVV10, in our DFT code (1 atoms): 35 s on 8 vCPUs (AMD EPYC).", "the free atom in PBEsol, in our DFT code (1 atoms): 17 s on 8 vCPUs (AMD EPYC).", "the free atom in HSE06, in our DFT code (1 atoms): 22 s on 8 vCPUs (AMD EPYC).", "the free atom in DD-PBE0, in our DFT code (1 atoms): 28 s on 8 vCPUs (AMD EPYC).", "the guest's own crystal, relaxed in r²SCAN, in our DFT code (1 atoms): 8 s on 8 vCPUs (AMD EPYC).", "the guest's own crystal, relaxed in r²SCAN+rVV10, in our DFT code (1 atoms): 10 s on 8 vCPUs (AMD EPYC).", "the guest's own crystal, relaxed in PBEsol, in our DFT code (1 atoms): 7 s on 8 vCPUs (AMD EPYC)."]}